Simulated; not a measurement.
{"formula": "CsK2IrO4", "space_group": "I4/mmm", "property": "relaxed structure and formation energy", "method": {"name": "r²SCAN", "program": "The DFT code, and the DFT code for spin–orbit coupling, in r²SCAN's locally collinear form", "known_error": "On oxides and halides in our tests, it missed measured formation enthalpies by 0.07 eV per atom and volumes by 1% on average. Its competing phases and elements may have used any of our builds. Put on one zero, their energies agreed within 0.13 meV per atom in nine of ten, but about one magnetic run in fifty ended in another state."}, "notes": ["A learned potential took the relaxation's first steps, and DFT finished it. No distortion of lower symmetry was looked for, except any that an order of spins or orbitals brings, so the crystal may be unstable against one.", "The values with spin–orbit coupling rest on a further run, with no atom moved and the spins started along c. All the others leave it out.", "The hull is built from a list of measured and predicted phases of these elements, in the same method. Most of those were relaxed by a learned potential and then loosely by DFT, which in a few left the potential's cell as it was.", "In our tests the cohesive energies of 22 transition metals missed by 0.4 eV per atom on average, and a compound carries its elements' errors in proportion.", "The formation energy is relative to bcc Cs, bcc K, fcc Ir and O₂ molecules.", "Our list of phases has no other structure of this formula, so none was compared.", "Its gap is called direct or indirect in the zone of the magnetic cell, which is twice as large as the crystal's primitive cell and folds its bands.", "The magnetic orders were compared without spin–orbit coupling, which is strong on Ir, and can change which is lowest.", "r²SCAN can choose the wrong magnetic order, or give one to a crystal that really has none."], "caution": "Some of these results are doubtful; see the notes after them.", "values": {"formation_energy_eV_per_atom": -1.327, "energy_above_hull_meV_per_atom": 55, "cohesive_energy_eV_per_atom": 3.94, "band_gap_eV": 0.44, "gap_is_direct": false, "least_direct_gap_eV": 0.5, "density_g_per_cm3": 4.9, "volume_Å3_per_atom": 19.78, "magnetic_order": "antiferromagnetic", "kind_of_order_is_decided_in_this_method": true, "net_moment_μB_per_formula_unit": 0.0, "formation_energy_with_spin_orbit_eV_per_atom": -1.334, "band_gap_with_spin_orbit_eV": 0.37, "dimensions_of_bonding": 3, "is_polar": false, "nearest_neighbours_Å": {"Ir–O": 1.85, "Cs–O": 2.84, "K–O": 3.0}, "neighbours": {"Cs": "4 O at 2.84 Å [CsO₄ square]", "K": "8 O at 3.00 Å [distorted KO₈ cube]", "Ir": "4 O at 1.85 Å [IrO₄ square]", "O": "1 Ir at 1.85 Å, 1 Cs at 2.84 Å and 4 K at 3.00 Å"}, "shortest_distances_of_other_pairs_Å": {"Cs–Ir": 3.59, "K–K": 3.59, "Cs–K": 3.77, "K–Ir": 3.77}, "lowest_mixture_of_other_formulas": [{"formula": "K3IrO4", "space_group": "I4/mmm", "share_of_atoms": 0.667, "formation_energy_eV_per_atom": -1.39, "structure_is_from": "Alexandria"}, {"formula": "Cs3IrO4", "space_group": "I4/mmm", "share_of_atoms": 0.333, "formation_energy_eV_per_atom": -1.366, "structure_is_from": "Alexandria"}], "energy_above_that_mixture_meV_per_atom": 55}, "structure": {"cell": {"a": 6.635, "c": 7.189}, "sites": [["Cs", "2a", 0, 0, 0], ["K", "4d", 0, 0.5, 0.25], ["Ir", "2b", 0, 0, 0.5], ["O", "8h", 0.3029, 0.3029, 0]], "relaxed_in": "r²SCAN", "before_relaxation": {"source": "a calculated one from the Alexandria database", "space_group": "I4/mmm", "cell": {"a": 6.721, "c": 7.387}, "sites": [["Cs", "2a", 0, 0, 0], ["K", "4d", 0, 0.5, 0.25], ["Ir", "2b", 0, 0, 0.5], ["O", "8h", 0.3027, 0.3027, 0]]}}, "notes_on_the_results": {"notes": ["Without a U, the gap in r²SCAN of a compound with moments on an open d shell can be several times too narrow.", "The two runs' gaps are 0.40 eV with the coupling and 0.46 eV without it, and the gap that is given adds that change to the ground state's own.", "With spin–orbit coupling, Ir's spin density can point many ways within each atom, and r²SCAN has no unique form for that. The run with it takes the locally collinear form, which follows the spin's direction at each point. The gap and Ir's spin can depend strongly on that choice, and on the code. The projected form, which is the DFT code's default and takes only the spin along one axis, tends to give narrower gaps, and the multicollinear form wider ones. None is known to be the most accurate. We haven't tested this form's energies or densities of states against another code."]}, "run_times": {"relaxation_and_ground_state": ["The learned potential PET-MAD, first guess at the structure, which DFT may not use (8 atoms): 12 s on 4 vCPUs (Intel Xeon).", "r²SCAN single point, 11 runs: from 7 s (8 atoms, 72 k-points, light settings) to 40 s (32 atoms, 18 k-points, spin-polarised, light settings) on 4 vCPUs (Intel Xeon), summing to 3.3 min.", "r²SCAN single point, 2 runs (spin-polarised, light settings): 7 s (16 atoms, 64 k-points) and 13 s (32 atoms, 3×3×3 k-mesh) on 16 vCPUs (Intel Xeon).", "r²SCAN relaxation (8 atoms, 5×5×5 k-mesh, spin-polarised, 5 steps): 16 s on 4 vCPUs (Intel Xeon).", "r²SCAN single point with band energies, 2 runs (16 atoms, 128 k-points, spin-polarised): 14 s (bands at 17 k-points) and 22 s (bands at 61 k-points) on 16 vCPUs (Intel Xeon).", "r²SCAN single point with band energies (16 atoms, 36 k-points, bands at 12 k-points, spin-polarised): 5 s on 16 vCPUs (Intel Xeon).", "r²SCAN+SOC single point with band energies (16 atoms, 36 k-points, bands at 12 k-points, with a search for the band edges over many further k-points): 3.2 min on 16 vCPUs (Intel Xeon).", "Together these used 82 vCPU-minutes."]}}